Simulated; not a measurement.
{"material": "amorphous Ge₂₁Te₄₅S₃₄", "family": "selector and phase-change alloys", "design": {"base": "Te", "second": "Ge", "second_percent": 21, "third": "S", "third_percent": 34, "fourth": null, "fourth_percent": 0}, "nominal_atomic_percent": {"Ge": 21.0, "S": 34.0, "Te": 45.0}, "method": "One cell of this glass, which learned potentials quenched from the melt and DFT then relaxed. One cell's values scatter about the glass's. The melts were cooled under a load, which was chosen to bring six trial glasses near their measured densities. So fast a quench leaves more disorder than a real glass has, and the composition may really crystallise or unmix. VASP then calculated the cells in r²SCAN+rVV10 at one k-point, without spin. A cell counts as relaxed if no force is over 0.15 eV/Å. A learned potential proposes how the ions follow a strain or a field, and directions in which it slides are pinned. That can leave one cell's modulus a fifth too high. The moduli are Voigt's averages, an upper bound. Neighbours are counted within 0.4 Å of the sum of their covalent radii but not across four-membered rings, and their means are over the atoms. The mean bond length averages each kind of bond's median. The formation energy is from the elements' crystals and molecules, whose runs had their own cutoff and k-meshes, with no correction. The electrons' responses are plain r²SCAN's. The spectrum is of independent electrons on a finer mesh, with the empty bands raised by HSE06's shift. Tauc's line is fitted where α is 100,000 to 400,000 per cm. The index is at 1550 nm, from that spectrum alone. The index leaves out the defects' absorption, below the Tauc gap or under 0.25 eV in r²SCAN. A nearly gapless cell's index can be a fifth from the others'.", "check_against_measurements": {"summary": "Against measurements on chalcogenide films and glasses, this method's mean error, and its root-mean-square error in a change, were: density 3% low and 4% (32 cases, and 1 with no value); Young's modulus 14% low and 20% (32 cases); index 7% high and 11% (18 cases); dielectric constant κ 4% high and 24% (8 cases, and 2 with no value); Tauc gap 22% low and 29% (27 cases). Over amorphous materials of all sorts, they were 1% high and 2% for 50 bond lengths, and 1% high and 13% for 53 coordination numbers. Between like materials the Tauc gap did no better than predicting no change. There were too few cases to judge dielectric constant κ. No formation energy or thermal conductivity was compared.", "properties": {"density": {"bar": "met", "least_change_taken_as_resolved": "10%"}, "Young's modulus": {"bar": "missed, with an error in a change of 20%, against a bar of 13% and 44% for predicting no change", "least_change_taken_as_resolved": "22%"}, "refractive index": {"bar": "missed, with an error in a change of 11%, against a bar of 3.5% and 22% for predicting no change", "least_change_taken_as_resolved": "13%"}, "mean bond length": {"bar": "missed, with an error in a change of 2.7% among films, against a bar of 2% and 22% for predicting no change", "least_change_taken_as_resolved": "4%"}, "mean coordination number": {"bar": "missed, with an error in a change of 13% (15% among films), against a bar of 10% and 69% for predicting no change", "least_change_taken_as_resolved": "17%"}}, "failed": {"Tauc gap, between like materials": "an error in a change of 29%, against a bar of 9% and 24% for predicting no change"}}, "atoms_in_the_cell": {"Ge": 21, "S": 34, "Te": 45}, "density_g_per_cm3": 4.354, "youngs_modulus_gpa": 17.584, "mean_coordination": 2.46, "mean_bond_length_angstrom": 2.464, "formation_energy_ev_per_atom": -0.107, "bulk_modulus_gpa": 13.779, "shear_modulus_gpa": 6.83, "failures": [], "structure_from_the_learned_potential": {"cubic_cell_side_angstrom": 14.647, "positions_angstrom": {"Ge": [[6.119, 8.234, 3.32], [5.934, 7.822, 14.278], [4.604, 5.422, 12.172], [4.386, 5.858, 8.732], [6.543, 7.878, 6.731], [9.727, 12.196, 6.089], [7.113, 5.317, 1.812], [11.747, 2.731, 7.172], [9.934, 7.632, 7.498], [6.137, 3.467, 10.779], [12.45, 9.78, 6.443], [10.175, 4.382, 8.993], [0.79, 10.361, 8.31], [1.0, 8.721, 5.281], [13.129, 13.901, 0.119], [8.69, 6.461, 4.61], [9.065, 2.427, 0.71], [9.793, 14.246, 1.2], [2.573, 12.758, 10.216], [13.908, 12.959, 12.068], [8.213, 13.834, 4.125]], "S": [[3.226, 6.28, 10.619], [8.329, 8.39, 3.567], [4.318, 3.195, 12.063], [5.194, 8.907, 5.254], [11.742, 8.676, 8.262], [9.503, 3.092, 7.284], [1.371, 8.359, 7.463], [8.855, 4.826, 3.155], [0.771, 13.998, 10.793], [8.089, 13.075, 2.013], [6.769, 5.435, 11.62], [1.673, 7.036, 3.958], [10.168, 4.222, 14.644], [10.096, 1.428, 2.445], [0.027, 12.402, 14.107], [5.382, 6.139, 2.943], [2.396, 11.91, 8.134], [9.163, 6.36, 9.169], [5.477, 7.809, 8.66], [4.164, 6.392, 14.117], [5.607, 3.953, 8.641], [7.796, 6.745, 0.221], [7.12, 5.854, 6.074], [10.278, 14.051, 4.937], [7.599, 12.032, 5.344], [12.62, 0.043, 12.735], [11.424, 12.748, 1.029], [8.321, 9.155, 7.228], [13.456, 8.5, 4.924], [10.92, 10.585, 5.065], [9.218, 0.658, 13.977], [13.764, 11.401, 7.206], [12.314, 4.571, 8.374], [10.632, 6.576, 5.664]], "Te": [[0.146, 6.592, 13.054], [0.473, 8.89, 14.558], [0.474, 11.631, 2.853], [2.267, 10.941, 4.756], [1.321, 4.426, 0.746], [7.752, 12.391, 10.119], [5.641, 13.24, 7.726], [9.815, 12.545, 12.109], [12.007, 6.9, 12.743], [13.761, 13.786, 3.981], [2.281, 8.236, 1.85], [3.139, 3.042, 2.273], [3.04, 14.381, 5.115], [6.541, 2.987, 0.856], [5.47, 9.762, 1.328], [2.932, 13.326, 0.884], [10.176, 12.484, 8.576], [7.312, 0.797, 7.366], [12.456, 3.959, 0.774], [2.989, 5.529, 6.623], [6.229, 8.903, 11.917], [14.237, 0.827, 1.856], [0.545, 1.372, 7.723], [12.546, 11.012, 11.092], [1.546, 2.329, 4.533], [8.995, 8.555, 11.844], [1.037, 2.239, 13.604], [5.652, 12.124, 12.791], [12.332, 2.735, 4.654], [3.619, 2.761, 6.374], [4.536, 14.548, 13.666], [7.859, 1.554, 10.833], [9.982, 3.248, 11.306], [14.189, 3.316, 11.522], [9.436, 10.406, 13.787], [6.859, 1.311, 4.701], [4.245, 0.031, 9.679], [1.263, 3.531, 9.442], [4.673, 14.059, 2.97], [12.762, 6.239, 2.275], [0.386, 9.672, 10.769], [11.349, 7.943, 0.512], [3.171, 10.967, 12.014], [14.273, 4.663, 4.67], [12.65, 0.629, 8.423]]}}, "structure_relaxed_by_dft": {"cubic_cell_side_angstrom": 14.716, "positions_angstrom": {"Ge": [[6.177, 8.273, 3.317], [6.085, 7.884, 14.357], [4.697, 5.432, 12.258], [4.426, 5.816, 8.809], [6.548, 7.871, 6.729], [9.736, 12.266, 6.134], [7.232, 5.365, 1.785], [11.797, 2.692, 7.212], [9.959, 7.709, 7.497], [6.21, 3.454, 10.861], [12.489, 9.857, 6.434], [10.262, 4.462, 8.984], [0.785, 10.463, 8.263], [0.976, 8.814, 5.22], [13.206, 13.93, 0.108], [8.747, 6.485, 4.611], [9.139, 2.452, 0.701], [9.844, 14.337, 1.242], [2.537, 12.792, 10.214], [13.986, 12.998, 12.092], [8.205, 13.933, 4.187]], "S": [[3.326, 6.335, 10.728], [8.388, 8.425, 3.588], [4.361, 3.209, 12.143], [5.184, 8.89, 5.241], [11.766, 8.767, 8.262], [9.547, 3.081, 7.37], [1.509, 8.531, 7.372], [8.957, 4.85, 3.145], [0.753, 14.049, 10.788], [8.14, 13.16, 2.064], [6.867, 5.422, 11.702], [1.602, 6.918, 4.149], [10.276, 4.235, 14.674], [10.16, 1.471, 2.456], [14.691, 12.37, 14.142], [5.504, 6.141, 2.967], [2.355, 12.044, 8.095], [9.237, 6.436, 9.187], [5.502, 7.782, 8.672], [4.347, 6.39, 14.242], [5.671, 3.934, 8.724], [7.965, 6.826, 0.243], [7.175, 5.853, 6.073], [10.269, 14.151, 5.007], [7.605, 12.101, 5.391], [12.707, 0.016, 12.783], [11.476, 12.82, 1.061], [8.312, 9.2, 7.198], [13.489, 8.495, 4.971], [10.943, 10.674, 5.075], [9.245, 0.647, 14.064], [13.837, 11.486, 7.132], [12.399, 4.58, 8.326], [10.686, 6.632, 5.681]], "Te": [[0.244, 6.821, 13.179], [0.851, 8.869, 0.179], [14.469, 11.645, 2.941], [2.1, 10.888, 4.166], [1.504, 4.365, 0.586], [7.797, 12.511, 10.202], [5.684, 13.287, 7.803], [9.942, 12.693, 12.118], [12.123, 7.125, 12.954], [13.747, 14.053, 4.031], [2.449, 7.496, 1.959], [3.178, 3.122, 2.386], [3.04, 14.474, 5.211], [6.609, 3.049, 0.815], [5.528, 9.814, 1.332], [2.833, 13.29, 1.039], [10.198, 12.449, 8.657], [7.327, 0.795, 7.409], [12.527, 4.139, 0.827], [2.917, 5.435, 6.802], [6.369, 8.95, 11.997], [14.273, 0.906, 1.745], [0.529, 1.384, 7.794], [12.597, 11.097, 11.033], [1.475, 2.396, 4.564], [9.132, 8.651, 11.92], [0.903, 2.095, 13.695], [5.519, 12.16, 12.9], [12.384, 2.714, 4.694], [3.628, 2.616, 6.319], [4.25, 14.516, 13.758], [8.045, 1.618, 10.864], [9.997, 3.471, 11.372], [14.287, 3.394, 11.589], [9.574, 10.548, 13.82], [6.834, 1.344, 4.76], [4.23, 14.708, 9.743], [1.2, 3.615, 9.441], [4.653, 13.949, 3.06], [12.677, 6.375, 2.382], [0.301, 9.655, 10.672], [11.64, 8.333, 0.59], [3.134, 10.965, 11.998], [14.284, 4.682, 4.764], [12.696, 0.602, 8.482]]}}, "run_times": ["melt and quench on a learned NEP in LAMMPS, and an anneal on PET-MAD-S 1.6, 6 runs (100 atoms): 2,060 to 2,204 s each on 4 vCPUs (AMD EPYC).", "r²SCAN+rVV10 relaxation in VASP, 6 runs (100 atoms): 733 to 1,807 s each on 16 vCPUs (AMD EPYC, Intel Xeon).", "r²SCAN response to a field in VASP, 3 runs (100 atoms): 1,658 to 3,695 s each on 16 vCPUs (AMD EPYC, Intel Xeon).", "r²SCAN+rVV10 force constants in VASP, 3 runs (100 atoms): 569 to 892 s each on 16 vCPUs (AMD EPYC, Intel Xeon).", "r²SCAN+rVV10 elastic constants in VASP, 6 runs (100 atoms): 828 to 1,270 s each on 16 vCPUs (AMD EPYC, Intel Xeon).", "HSE06 levels in VASP, 4 runs (100 atoms): 163 to 213 s each on 16 vCPUs (AMD EPYC, Intel Xeon).", "r²SCAN optical spectrum in VASP, 4 runs (100 atoms): 552 to 891 s each on 16 vCPUs (AMD EPYC, Intel Xeon).", "r²SCAN response to a field in VASP, with no result: 175 s on 16 vCPUs (AMD EPYC)."]}